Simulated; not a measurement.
{"material": "amorphous Ti₀.₉Mg₀.₁O₁.₉ on GaN", "family": "amorphous insulators on GaN and silicon carbide", "design": {"channel": "GaN", "host": "Ti", "guest": "Mg", "share": 0.1, "nitrogen": 0}, "what": "one periodic stack of amorphous Ti₀.₉Mg₀.₁O₁.₉ and GaN(0001), with two interfaces", "formula": "Ga120Mg4Ti35H18N120O83", "method": "Quenched from the melt with the learned potential PET-MAD, and partly relaxed in r²SCAN with the channel's inner planes held. The barriers use this stack's line-up, HSE06 edges for the channel, and dielectric-dependent PBE0 edges for the vibrating glass. The channel is two mirrored halves, whose backs are capped with hydrogen and face each other across a gap.", "check_against_measurements": {"summary": "Barriers for holes were compared with 18 photoemission values from three groups, mostly of simple oxides on GaN. A change of insulator within one group's values was 0.63 eV off, against 1.03 eV for predicting no change, but among the metal oxides alone it was hardly better than predicting no change. Barriers for electrons failed the same check (1.6 eV off, no better than no change), and oxynitrides, the interface's own dipole and the other properties are unchecked.", "properties": {"barrier for holes": {"bar": "missed, with an error in a change of 0.63 eV, where 0.5 was allowed and predicting no change gives 1.03", "least_change_taken_as_resolved": "0.65 eV"}}, "failed": {"barrier for electrons": "an error in a change of 1.63 eV, against a bar of 0.50 and 1.60 for predicting no change"}}, "known_limit": "Against 12 measured cases on GaN and SiC, ten of this method's conduction edges were within about 0.8 eV, as often high as low. MgO's was about 3 eV too low, and that of an oxide of Al and Ti 1.5 eV too high. So a change in the barrier for electrons between insulators was no better than predicting none.", "caveats": ["By our own rule, a cell is partly crystallised if its cations' strongest Bragg peak is over half a perfect crystal's. Glassy ones have 0.15 to 0.4 of it, and some lie between.", "The hybrid's gaps of these glasses can miss those of real films by about 2 eV either way. Silica's is 9.9 eV against a measured 8.9 (Afanas'ev and Stesmans, 2000), and MgO's barriers on GaN are 2.3 eV for holes and 0.1 for electrons, against a measured 1.2 and 2.8 (Supardan and colleagues, 2019)."], "against_photoemission": "This very pair wasn't compared. In the check's TiO₂ on GaN, the insulator's conduction edge over the channel's valence edge is 0.53 eV above one group's measured value, and the barrier for holes is 0.34 eV above one group's measured value. This design may miss by another amount.", "quench_ps": 13.8, "partly_crystallised": false, "strongest_bragg_peak_of_the_cations": 0.389, "barriers_ev": {"electrons": 0.255, "holes": 1.241}, "r2scan_gap_at_one_k_point_ev": 2.127, "largest_force_left_ev_angstrom": 0.098, "structure_from_learned_potential": {"lattice_angstrom": [[9.567, 5.524, 0.0], [-9.567, 5.524, 0.0], [0.0, 0.0, 45.792]], "sites_fractional": [["Ga", 0.0005, 0.5052, 0.6145], ["Ga", 0.1626, 0.8361, 0.612], ["Ga", 0.9999, 0.0095, 0.6148], ["Ga", 0.1676, 0.338, 0.6106], ["Ga", 0.3298, 0.6701, 0.6121], ["Ga", 0.335, 0.1723, 0.6137], ["Ga", 0.4993, 0.5053, 0.6119], ["Ga", 0.6612, 0.8372, 0.6118], ["Ga", 0.4964, 0.0049, 0.6119], ["Ga", 0.6659, 0.3383, 0.6108], ["Ga", 0.8329, 0.6717, 0.6111], ["Ga", 0.8305, 0.168, 0.6133], ["N", 0.164, 0.6697, 0.5984], ["N", 0.3293, 0.003, 0.5989], ["N", 0.1682, 0.1704, 0.5991], ["N", 0.3347, 0.5054, 0.5977], ["N", 0.4945, 0.8379, 0.5978], ["N", 0.4987, 0.3387, 0.598], ["N", 0.666, 0.6722, 0.5982], ["N", 0.831, 0.0021, 0.5991], ["N", 0.6662, 0.1709, 0.5985], ["N", 0.8355, 0.5038, 0.5983], ["N", 0.9978, 0.8423, 0.599], ["N", 0.9961, 0.3356, 0.5993], ["Ga", 0.1662, 0.6667, 0.5561], ["Ga", 0.3328, 0.0004, 0.5562], ["Ga", 0.167, 0.1665, 0.5564], ["Ga", 0.334, 0.5009, 0.5556], ["Ga", 0.499, 0.8337, 0.5557], ["Ga", 0.4993, 0.3338, 0.5558], ["Ga", 0.6665, 0.6673, 0.5558], ["Ga", 0.8335, 0.0002, 0.5564], ["Ga", 0.667, 0.167, 0.556], ["Ga", 0.8344, 0.5004, 0.556], ["Ga", 0.9998, 0.8352, 0.5563], ["Ga", 0.9988, 0.3338, 0.5564], ["N", 0.0, 0.5, 0.542], ["N", 0.1667, 0.8333, 0.542], ["N", 0.0, 0.0, 0.542], ["N", 0.1667, 0.3333, 0.542], ["N", 0.3333, 0.6667, 0.542], ["N", 0.3333, 0.1667, 0.542], ["N", 0.5, 0.5, 0.542], ["N", 0.6667, 0.8333, 0.542], ["N", 0.5, 0.0, 0.542], ["N", 0.6667, 0.3333, 0.542], ["N", 0.8333, 0.6667, 0.542], ["N", 0.8333, 0.1667, 0.542], ["Ga", 0.0, 0.5, 0.4993], ["Ga", 0.1667, 0.8333, 0.4993], ["Ga", 0.0, 0.0, 0.4993], ["Ga", 0.1667, 0.3333, 0.4993], ["Ga", 0.3333, 0.6667, 0.4993], ["Ga", 0.3333, 0.1667, 0.4993], ["Ga", 0.5, 0.5, 0.4993], ["Ga", 0.6667, 0.8333, 0.4993], ["Ga", 0.5, 0.0, 0.4993], ["Ga", 0.6667, 0.3333, 0.4993], ["Ga", 0.8333, 0.6667, 0.4993], ["Ga", 0.8333, 0.1667, 0.4993], ["N", 0.1667, 0.6667, 0.4853], ["N", 0.3333, 1.0, 0.4853], ["N", 0.1667, 0.1667, 0.4853], ["N", 0.3333, 0.5, 0.4853], ["N", 0.5, 0.8333, 0.4853], ["N", 0.5, 0.3333, 0.4853], ["N", 0.6667, 0.6667, 0.4853], ["N", 0.8333, 1.0, 0.4853], ["N", 0.6667, 0.1667, 0.4853], ["N", 0.8333, 0.5, 0.4853], ["N", 0.0, 0.8333, 0.4853], ["N", 1.0, 0.3333, 0.4853], ["Ga", 0.1667, 0.6667, 0.4426], ["Ga", 0.3333, 1.0, 0.4426], ["Ga", 0.1667, 0.1667, 0.4426], ["Ga", 0.3333, 0.5, 0.4426], ["Ga", 0.5, 0.8333, 0.4426], ["Ga", 0.5, 0.3333, 0.4426], ["Ga", 0.6667, 0.6667, 0.4426], ["Ga", 0.8333, 1.0, 0.4426], ["Ga", 0.6667, 0.1667, 0.4426], ["Ga", 0.8333, 0.5, 0.4426], ["Ga", 0.0, 0.8333, 0.4426], ["Ga", 1.0, 0.3333, 0.4426], ["N", 0.0, 0.5, 0.4286], ["N", 0.1667, 0.8333, 0.4286], ["N", 0.0, 0.0, 0.4286], ["N", 0.1667, 0.3333, 0.4286], ["N", 0.3333, 0.6667, 0.4286], ["N", 0.3333, 0.1667, 0.4286], ["N", 0.5, 0.5, 0.4286], ["N", 0.6667, 0.8333, 0.4286], ["N", 0.5, 0.0, 0.4286], ["N", 0.6667, 0.3333, 0.4286], ["N", 0.8333, 0.6667, 0.4286], ["N", 0.8333, 0.1667, 0.4286], ["Ga", 0.0, 0.5, 0.3859], ["Ga", 0.1667, 0.8333, 0.3859], ["Ga", 0.0, 0.0, 0.3859], ["Ga", 0.1667, 0.3333, 0.3859], ["Ga", 0.3333, 0.6667, 0.3859], ["Ga", 0.3333, 0.1667, 0.3859], ["Ga", 0.5, 0.5, 0.3859], ["Ga", 0.6667, 0.8333, 0.3859], ["Ga", 0.5, 0.0, 0.3859], ["Ga", 0.6667, 0.3333, 0.3859], ["Ga", 0.8333, 0.6667, 0.3859], ["Ga", 0.8333, 0.1667, 0.3859], ["N", 0.1667, 0.6667, 0.3719], ["N", 0.3333, 1.0, 0.3719], ["N", 0.1667, 0.1667, 0.3719], ["N", 0.3333, 0.5, 0.3719], ["N", 0.5, 0.8333, 0.3719], ["N", 0.5, 0.3333, 0.3719], ["N", 0.6667, 0.6667, 0.3719], ["N", 0.8333, 1.0, 0.3719], ["N", 0.6667, 0.1667, 0.3719], ["N", 0.8333, 0.5, 0.3719], ["N", 0.0, 0.8333, 0.3719], ["N", 1.0, 0.3333, 0.3719], ["H", 0.3333, 1.0, 0.3496], ["H", 0.1667, 0.1667, 0.3496], ["H", 0.3333, 0.5, 0.3496], ["H", 0.5, 0.8333, 0.3496], ["H", 0.6667, 0.6667, 0.3496], ["H", 0.6667, 0.1667, 0.3496], ["H", 0.8333, 0.5, 0.3496], ["H", 0.0, 0.8333, 0.3496], ["H", 1.0, 0.3333, 0.3496], ["Ga", 0.9961, 0.4959, 0.0005], ["Ga", 0.167, 0.8325, 0.9992], ["Ga", 0.9986, 0.9927, 0.0005], ["Ga", 0.164, 0.3285, 0.9985], ["Ga", 0.3315, 0.6634, 0.9995], ["Ga", 0.3357, 0.1638, 0.0003], ["Ga", 0.4986, 0.4971, 0.9995], ["Ga", 0.6631, 0.8289, 0.0019], ["Ga", 0.5, 0.998, 0.9999], ["Ga", 0.6663, 0.3304, 0.0003], ["Ga", 0.8316, 0.6644, 0.001], ["Ga", 0.8359, 0.1617, 0.0002], ["N", 0.1643, 0.6638, 0.0132], ["N", 0.3337, 0.9979, 0.0145], ["N", 0.1668, 0.1635, 0.0133], ["N", 0.3301, 0.4956, 0.0135], ["N", 0.4958, 0.831, 0.0145], ["N", 0.5008, 0.3325, 0.014], ["N", 0.6641, 0.6618, 0.0146], ["N", 0.8321, 0.993, 0.0146], ["N", 0.6688, 0.1635, 0.0136], ["N", 0.8311, 0.4975, 0.0142], ["N", 0.9999, 0.8288, 0.0144], ["N", 0.0006, 0.3313, 0.0142], ["Ga", 0.1666, 0.6666, 0.0561], ["Ga", 0.3334, 0.9997, 0.0566], ["Ga", 0.167, 0.1668, 0.0562], ["Ga", 0.3327, 0.4993, 0.0562], ["Ga", 0.499, 0.8332, 0.0568], ["Ga", 0.5002, 0.3336, 0.0565], ["Ga", 0.6661, 0.6656, 0.0569], ["Ga", 0.8334, 0.9992, 0.0569], ["Ga", 0.667, 0.166, 0.0564], ["Ga", 0.8332, 0.4997, 0.0568], ["Ga", 0.0005, 0.8329, 0.0567], ["Ga", 0.0006, 0.3332, 0.0565], ["N", 0.0, 0.5, 0.0707], ["N", 0.1667, 0.8333, 0.0707], ["N", 0.0, 0.0, 0.0707], ["N", 0.1667, 0.3333, 0.0707], ["N", 0.3333, 0.6667, 0.0707], ["N", 0.3333, 0.1667, 0.0707], ["N", 0.5, 0.5, 0.0707], ["N", 0.6667, 0.8333, 0.0707], ["N", 0.5, 0.0, 0.0707], ["N", 0.6667, 0.3333, 0.0707], ["N", 0.8333, 0.6667, 0.0707], ["N", 0.8333, 0.1667, 0.0707], ["Ga", 0.0, 0.5, 0.1134], ["Ga", 0.1667, 0.8333, 0.1134], ["Ga", 0.0, 0.0, 0.1134], ["Ga", 0.1667, 0.3333, 0.1134], ["Ga", 0.3333, 0.6667, 0.1134], ["Ga", 0.3333, 0.1667, 0.1134], ["Ga", 0.5, 0.5, 0.1134], ["Ga", 0.6667, 0.8333, 0.1134], ["Ga", 0.5, 0.0, 0.1134], ["Ga", 0.6667, 0.3333, 0.1134], ["Ga", 0.8333, 0.6667, 0.1134], ["Ga", 0.8333, 0.1667, 0.1134], ["N", 0.1667, 0.6667, 0.1274], ["N", 0.3333, 1.0, 0.1274], ["N", 0.1667, 0.1667, 0.1274], ["N", 0.3333, 0.5, 0.1274], ["N", 0.5, 0.8333, 0.1274], ["N", 0.5, 0.3333, 0.1274], ["N", 0.6667, 0.6667, 0.1274], ["N", 0.8333, 1.0, 0.1274], ["N", 0.6667, 0.1667, 0.1274], ["N", 0.8333, 0.5, 0.1274], ["N", 0.0, 0.8333, 0.1274], ["N", 1.0, 0.3333, 0.1274], ["Ga", 0.1667, 0.6667, 0.1701], ["Ga", 0.3333, 1.0, 0.1701], ["Ga", 0.1667, 0.1667, 0.1701], ["Ga", 0.3333, 0.5, 0.1701], ["Ga", 0.5, 0.8333, 0.1701], ["Ga", 0.5, 0.3333, 0.1701], ["Ga", 0.6667, 0.6667, 0.1701], ["Ga", 0.8333, 1.0, 0.1701], ["Ga", 0.6667, 0.1667, 0.1701], ["Ga", 0.8333, 0.5, 0.1701], ["Ga", 0.0, 0.8333, 0.1701], ["Ga", 1.0, 0.3333, 0.1701], ["N", 0.0, 0.5, 0.1841], ["N", 0.1667, 0.8333, 0.1841], ["N", 0.0, 0.0, 0.1841], ["N", 0.1667, 0.3333, 0.1841], ["N", 0.3333, 0.6667, 0.1841], ["N", 0.3333, 0.1667, 0.1841], ["N", 0.5, 0.5, 0.1841], ["N", 0.6667, 0.8333, 0.1841], ["N", 0.5, 0.0, 0.1841], ["N", 0.6667, 0.3333, 0.1841], ["N", 0.8333, 0.6667, 0.1841], ["N", 0.8333, 0.1667, 0.1841], ["Ga", 0.0, 0.5, 0.2269], ["Ga", 0.1667, 0.8333, 0.2269], ["Ga", 0.0, 0.0, 0.2269], ["Ga", 0.1667, 0.3333, 0.2269], ["Ga", 0.3333, 0.6667, 0.2269], ["Ga", 0.3333, 0.1667, 0.2269], ["Ga", 0.5, 0.5, 0.2269], ["Ga", 0.6667, 0.8333, 0.2269], ["Ga", 0.5, 0.0, 0.2269], ["Ga", 0.6667, 0.3333, 0.2269], ["Ga", 0.8333, 0.6667, 0.2269], ["Ga", 0.8333, 0.1667, 0.2269], ["N", 0.1667, 0.6667, 0.2408], ["N", 0.3333, 1.0, 0.2408], ["N", 0.1667, 0.1667, 0.2408], ["N", 0.3333, 0.5, 0.2408], ["N", 0.5, 0.8333, 0.2408], ["N", 0.5, 0.3333, 0.2408], ["N", 0.6667, 0.6667, 0.2408], ["N", 0.8333, 1.0, 0.2408], ["N", 0.6667, 0.1667, 0.2408], ["N", 0.8333, 0.5, 0.2408], ["N", 0.0, 0.8333, 0.2408], ["N", 1.0, 0.3333, 0.2408], ["H", 0.3333, 1.0, 0.2631], ["H", 0.1667, 0.1667, 0.2631], ["H", 0.3333, 0.5, 0.2631], ["H", 0.5, 0.8333, 0.2631], ["H", 0.6667, 0.6667, 0.2631], ["H", 0.6667, 0.1667, 0.2631], ["H", 0.8333, 0.5, 0.2631], ["H", 0.0, 0.8333, 0.2631], ["H", 1.0, 0.3333, 0.2631], ["O", 0.4902, 0.8486, 0.6994], ["Ti", 0.6438, 0.031, 0.6763], ["O", 0.6323, 0.9806, 0.7499], ["O", 0.1828, 0.8517, 0.9594], ["O", 0.2418, 0.3456, 0.7487], ["O", 0.1956, 0.8451, 0.8674], ["O", 0.6222, 0.8054, 0.8017], ["O", 0.6504, 0.3524, 0.6509], ["O", 0.4339, 0.2671, 0.7959], ["O", 0.827, 0.6465, 0.6509], ["O", 0.1238, 0.8134, 0.6513], ["O", 0.3244, 0.4868, 0.9137], ["O", 0.0981, 0.5833, 0.8481], ["Ti", 0.4921, 0.1461, 0.9369], ["O", 0.3191, 0.2312, 0.8515], ["Ti", 0.5003, 0.6581, 0.9407], ["O", 0.5979, 0.5526, 0.805], ["O", 0.6143, 0.8331, 0.6508], ["Ti", 0.949, 0.1339, 0.6818], ["O", 0.668, 0.5221, 0.7552], ["O", 0.3634, 0.174, 0.96], ["Ti", 0.3217, 0.8579, 0.7108], ["O", 0.4672, 0.7585, 0.9084], ["O", 0.9119, 0.207, 0.7591], ["Ti", 0.963, 0.9078, 0.7296], ["Ti", 0.7264, 0.1485, 0.7658], ["Ti", 0.4836, 0.178, 0.6794], ["O", 0.8907, 0.0688, 0.9068], ["O", 0.7827, 0.8275, 0.7466], ["O", 0.6161, 0.7931, 0.9633], ["O", 0.6678, 0.2873, 0.7592], ["Ti", 0.4874, 0.2871, 0.8703], ["Ti", 0.3042, 0.5849, 0.8858], ["O", 0.7664, 0.4583, 0.8117], ["Mg", 0.3324, 0.3195, 0.9348], ["O", 0.5103, 0.0378, 0.6519], ["O", 0.3557, 0.0314, 0.7022], ["Ti", 0.64, 0.8447, 0.7244], ["O", 0.8329, 0.5261, 0.9119], ["Ti", 0.738, 0.4401, 0.7309], ["O", 0.4912, 0.0046, 0.9593], ["Ti", 0.6172, 0.3981, 0.7877], ["O", 0.0325, 0.0977, 0.7187], ["Ti", 0.8296, 0.6854, 0.9234], ["O", 0.6937, 0.1215, 0.8043], ["O", 0.853, 0.7635, 0.8004], ["Ti", 0.0697, 0.6873, 0.8783], ["Ti", 0.1613, 0.97, 0.9311], ["O", 0.1544, 0.3151, 0.9572], ["Ti", 0.7376, 0.6161, 0.8384], ["O", 0.4635, 0.686, 0.8574], ["Ti", 0.8121, 0.1741, 0.8953], ["O", 0.6672, 0.3182, 0.9598], ["O", 0.9763, 0.4753, 0.9601], ["Ti", 0.4571, 0.75, 0.8198], ["O", 0.5069, 0.6668, 0.7531], ["O", 0.1829, 0.5609, 0.7518], ["O", 0.0461, 0.0318, 0.7717], ["O", 0.6131, 0.4626, 0.8596], ["Mg", 0.1413, 0.4804, 0.9384], ["O", 0.1736, 0.3668, 0.6497], ["O", 0.9112, 0.6446, 0.851], ["O", 0.5255, 0.5381, 0.6529], ["Ti", 0.0974, 0.6651, 0.7496], ["Ti", 0.6238, 0.7981, 0.8818], ["O", 0.2966, 0.8341, 0.7476], ["Ti", 0.0007, 0.13, 0.9399], ["O", 0.6707, 0.7055, 0.9129], ["O", 0.8725, 0.1452, 0.9621], ["O", 0.0051, 0.0623, 0.6536], ["O", 0.2133, 0.4385, 0.8599], ["O", 0.0687, 0.7023, 0.7934], ["Ti", 0.321, 0.5308, 0.7409], ["O", 0.1626, 0.2808, 0.8061], ["O", 0.1793, 0.6326, 0.9047], ["Ti", 0.9951, 0.6978, 0.6757], ["O", 0.7301, 0.7548, 0.8569], ["Ti", 0.2655, 0.1944, 0.8141], ["O", 0.0117, 0.9867, 0.9598], ["O", 0.0251, 0.5265, 0.6553], ["O", 0.3365, 0.9992, 0.9165], ["O", 0.4501, 0.9049, 0.8272], ["Ti", 0.0669, 0.1937, 0.7552], ["Mg", 0.3358, 0.8255, 0.9366], ["Ti", 0.1489, 0.4742, 0.6739], ["O", 0.3146, 0.549, 0.7014], ["O", 0.8112, 0.142, 0.654], ["O", 0.6635, 0.9753, 0.8712], ["O", 0.4774, 0.4958, 0.9591], ["Ti", 0.4902, 0.6778, 0.6719], ["O", 0.5652, 0.3587, 0.7018], ["Ti", 0.0344, 0.8632, 0.7903], ["O", 0.3227, 0.6494, 0.6523], ["Ti", 0.1598, 0.4381, 0.8226], ["O", 0.3244, 0.6554, 0.9586], ["O", 0.0443, 0.8225, 0.7507], ["O", 0.4721, 0.2841, 0.9088], ["Ti", 0.6411, 0.0901, 0.8421], ["O", 0.965, 0.8294, 0.6968], ["O", 0.0218, 0.3155, 0.6947], ["O", 0.6435, 0.1601, 0.6979], ["Ti", 0.6622, 0.4948, 0.672], ["O", 0.6111, 0.6938, 0.701], ["O", 0.0113, 0.8108, 0.9104], ["Ti", 0.6629, 0.6999, 0.778], ["O", 0.7993, 0.2306, 0.8581], ["O", 0.5108, 0.1437, 0.8531], ["Mg", 0.3243, 0.9718, 0.8398], ["O", 0.8255, 0.6701, 0.9609], ["O", 0.3062, 0.593, 0.8059], ["Ti", 0.8244, 0.3841, 0.9344], ["O", 0.1898, 0.9975, 0.814], ["O", 0.9467, 0.3368, 0.9129], ["O", 0.1313, 0.7035, 0.7058], ["O", 0.1664, 0.131, 0.9194], ["O", 0.9964, 0.4142, 0.8063], ["O", 0.6782, 0.1973, 0.9152], ["O", 0.9183, 0.523, 0.7454], ["Ti", 0.9679, 0.5522, 0.819], ["O", 0.3683, 0.1851, 0.6531], ["O", 0.7737, 0.9888, 0.6998], ["O", 0.818, 0.5446, 0.6975]]}, "structure_after_r2scan": {"lattice_angstrom": [[9.567, 5.524, 0.0], [-9.567, 5.524, 0.0], [0.0, 0.0, 45.792]], "sites_fractional": [["Ga", 0.0037, 0.5039, 0.6145], ["Ga", 0.1657, 0.8351, 0.6121], ["Ga", 0.0029, 0.0086, 0.6147], ["Ga", 0.1705, 0.3374, 0.6106], ["Ga", 0.333, 0.6692, 0.6123], ["Ga", 0.3375, 0.1714, 0.6141], ["Ga", 0.5024, 0.5042, 0.612], ["Ga", 0.6643, 0.8364, 0.6118], ["Ga", 0.4993, 0.004, 0.6121], ["Ga", 0.6688, 0.3377, 0.6107], ["Ga", 0.8358, 0.6705, 0.6115], ["Ga", 0.8337, 0.1672, 0.6134], ["N", 0.167, 0.6687, 0.5985], ["N", 0.3324, 0.0027, 0.5991], ["N", 0.1711, 0.1699, 0.5991], ["N", 0.3378, 0.5049, 0.5978], ["N", 0.4976, 0.8374, 0.5981], ["N", 0.5013, 0.3378, 0.5982], ["N", 0.6691, 0.6715, 0.5984], ["N", 0.8339, 0.0017, 0.5991], ["N", 0.6691, 0.17, 0.5987], ["N", 0.8385, 0.5032, 0.5985], ["N", 0.0006, 0.841, 0.5992], ["N", 0.9991, 0.3349, 0.5994], ["Ga", 0.1666, 0.6666, 0.5562], ["Ga", 0.3331, 0.0004, 0.5563], ["Ga", 0.1675, 0.1665, 0.5564], ["Ga", 0.3344, 0.501, 0.5556], ["Ga", 0.4992, 0.8337, 0.5558], ["Ga", 0.4994, 0.3337, 0.5559], ["Ga", 0.667, 0.6673, 0.5559], ["Ga", 0.8339, 0.0002, 0.5564], ["Ga", 0.6673, 0.1669, 0.556], ["Ga", 0.8348, 0.5005, 0.556], ["Ga", 0.0001, 0.835, 0.5564], ["Ga", 0.9992, 0.3338, 0.5564], ["N", 0.0, 0.5, 0.542], ["N", 0.1667, 0.8333, 0.542], ["N", 0.0, 0.0, 0.542], ["N", 0.1667, 0.3333, 0.542], ["N", 0.3333, 0.6667, 0.542], ["N", 0.3333, 0.1667, 0.542], ["N", 0.5, 0.5, 0.542], ["N", 0.6667, 0.8333, 0.542], ["N", 0.5, 0.0, 0.542], ["N", 0.6667, 0.3333, 0.542], ["N", 0.8333, 0.6667, 0.542], ["N", 0.8333, 0.1667, 0.542], ["Ga", 0.0, 0.5, 0.4993], ["Ga", 0.1667, 0.8333, 0.4993], ["Ga", 0.0, 0.0, 0.4993], ["Ga", 0.1667, 0.3333, 0.4993], ["Ga", 0.3333, 0.6667, 0.4993], ["Ga", 0.3333, 0.1667, 0.4993], ["Ga", 0.5, 0.5, 0.4993], ["Ga", 0.6667, 0.8333, 0.4993], ["Ga", 0.5, 0.0, 0.4993], ["Ga", 0.6667, 0.3333, 0.4993], ["Ga", 0.8333, 0.6667, 0.4993], ["Ga", 0.8333, 0.1667, 0.4993], ["N", 0.1667, 0.6667, 0.4853], ["N", 0.3333, 1.0, 0.4853], ["N", 0.1667, 0.1667, 0.4853], ["N", 0.3333, 0.5, 0.4853], ["N", 0.5, 0.8333, 0.4853], ["N", 0.5, 0.3333, 0.4853], ["N", 0.6667, 0.6667, 0.4853], ["N", 0.8333, 1.0, 0.4853], ["N", 0.6667, 0.1667, 0.4853], ["N", 0.8333, 0.5, 0.4853], ["N", 0.0, 0.8333, 0.4853], ["N", 1.0, 0.3333, 0.4853], ["Ga", 0.1667, 0.6667, 0.4426], ["Ga", 0.3333, 1.0, 0.4426], ["Ga", 0.1667, 0.1667, 0.4426], ["Ga", 0.3333, 0.5, 0.4426], ["Ga", 0.5, 0.8333, 0.4426], ["Ga", 0.5, 0.3333, 0.4426], ["Ga", 0.6667, 0.6667, 0.4426], ["Ga", 0.8333, 1.0, 0.4426], ["Ga", 0.6667, 0.1667, 0.4426], ["Ga", 0.8333, 0.5, 0.4426], ["Ga", 0.0, 0.8333, 0.4426], ["Ga", 1.0, 0.3333, 0.4426], ["N", 0.0, 0.5, 0.4286], ["N", 0.1667, 0.8333, 0.4286], ["N", 0.0, 0.0, 0.4286], ["N", 0.1667, 0.3333, 0.4286], ["N", 0.3333, 0.6667, 0.4286], ["N", 0.3333, 0.1667, 0.4286], ["N", 0.5, 0.5, 0.4286], ["N", 0.6667, 0.8333, 0.4286], ["N", 0.5, 0.0, 0.4286], ["N", 0.6667, 0.3333, 0.4286], ["N", 0.8333, 0.6667, 0.4286], ["N", 0.8333, 0.1667, 0.4286], ["Ga", 0.0, 0.5, 0.3859], ["Ga", 0.1667, 0.8333, 0.3859], ["Ga", 0.0, 0.0, 0.3859], ["Ga", 0.1667, 0.3333, 0.3859], ["Ga", 0.3333, 0.6667, 0.3859], ["Ga", 0.3333, 0.1667, 0.3859], ["Ga", 0.5, 0.5, 0.3859], ["Ga", 0.6667, 0.8333, 0.3859], ["Ga", 0.5, 0.0, 0.3859], ["Ga", 0.6667, 0.3333, 0.3859], ["Ga", 0.8333, 0.6667, 0.3859], ["Ga", 0.8333, 0.1667, 0.3859], ["N", 0.1667, 0.6667, 0.3719], ["N", 0.3333, 1.0, 0.3719], ["N", 0.1667, 0.1667, 0.3719], ["N", 0.3333, 0.5, 0.3719], ["N", 0.5, 0.8333, 0.3719], ["N", 0.5, 0.3333, 0.3719], ["N", 0.6667, 0.6667, 0.3719], ["N", 0.8333, 1.0, 0.3719], ["N", 0.6667, 0.1667, 0.3719], ["N", 0.8333, 0.5, 0.3719], ["N", 0.0, 0.8333, 0.3719], ["N", 1.0, 0.3333, 0.3719], ["H", 0.3333, 1.0, 0.3496], ["H", 0.1667, 0.1667, 0.3496], ["H", 0.3333, 0.5, 0.3496], ["H", 0.5, 0.8333, 0.3496], ["H", 0.6667, 0.6667, 0.3496], ["H", 0.6667, 0.1667, 0.3496], ["H", 0.8333, 0.5, 0.3496], ["H", 0.0, 0.8333, 0.3496], ["H", 1.0, 0.3333, 0.3496], ["Ga", 0.9956, 0.4954, 0.0006], ["Ga", 0.1664, 0.8324, 0.9996], ["Ga", 0.9985, 0.9928, 0.0009], ["Ga", 0.1638, 0.3284, 0.9988], ["Ga", 0.331, 0.6632, 0.9998], ["Ga", 0.3351, 0.1636, 0.0003], ["Ga", 0.4973, 0.4966, 0.999], ["Ga", 0.6619, 0.8282, 0.0016], ["Ga", 0.4993, 0.9976, 0.0001], ["Ga", 0.6657, 0.3297, 0.0007], ["Ga", 0.831, 0.6645, 0.0014], ["Ga", 0.8358, 0.1614, 0.0002], ["N", 0.1638, 0.6635, 0.0133], ["N", 0.3334, 0.9981, 0.0146], ["N", 0.1667, 0.1635, 0.0134], ["N", 0.3301, 0.4956, 0.0135], ["N", 0.4954, 0.8306, 0.0145], ["N", 0.5003, 0.3327, 0.0138], ["N", 0.6628, 0.6613, 0.0144], ["N", 0.8315, 0.9924, 0.0144], ["N", 0.6687, 0.1632, 0.0137], ["N", 0.8307, 0.4973, 0.0142], ["N", 0.9994, 0.8286, 0.0146], ["N", 0.0003, 0.3309, 0.0142], ["Ga", 0.1665, 0.6666, 0.0562], ["Ga", 0.3334, 0.9998, 0.0567], ["Ga", 0.1671, 0.1669, 0.0563], ["Ga", 0.3327, 0.4992, 0.0562], ["Ga", 0.4989, 0.8332, 0.0568], ["Ga", 0.5001, 0.3338, 0.0565], ["Ga", 0.6658, 0.6655, 0.0568], ["Ga", 0.8331, 0.999, 0.0568], ["Ga", 0.667, 0.1659, 0.0564], ["Ga", 0.8331, 0.4997, 0.0568], ["Ga", 0.0004, 0.8329, 0.0569], ["Ga", 0.0006, 0.3331, 0.0566], ["N", 0.0, 0.5, 0.0707], ["N", 0.1667, 0.8333, 0.0707], ["N", 0.0, 0.0, 0.0707], ["N", 0.1667, 0.3333, 0.0707], ["N", 0.3333, 0.6667, 0.0707], ["N", 0.3333, 0.1667, 0.0707], ["N", 0.5, 0.5, 0.0707], ["N", 0.6667, 0.8333, 0.0707], ["N", 0.5, 0.0, 0.0707], ["N", 0.6667, 0.3333, 0.0707], ["N", 0.8333, 0.6667, 0.0707], ["N", 0.8333, 0.1667, 0.0707], ["Ga", 0.0, 0.5, 0.1134], ["Ga", 0.1667, 0.8333, 0.1134], ["Ga", 0.0, 0.0, 0.1134], ["Ga", 0.1667, 0.3333, 0.1134], ["Ga", 0.3333, 0.6667, 0.1134], ["Ga", 0.3333, 0.1667, 0.1134], ["Ga", 0.5, 0.5, 0.1134], ["Ga", 0.6667, 0.8333, 0.1134], ["Ga", 0.5, 0.0, 0.1134], ["Ga", 0.6667, 0.3333, 0.1134], ["Ga", 0.8333, 0.6667, 0.1134], ["Ga", 0.8333, 0.1667, 0.1134], ["N", 0.1667, 0.6667, 0.1274], ["N", 0.3333, 1.0, 0.1274], ["N", 0.1667, 0.1667, 0.1274], ["N", 0.3333, 0.5, 0.1274], ["N", 0.5, 0.8333, 0.1274], ["N", 0.5, 0.3333, 0.1274], ["N", 0.6667, 0.6667, 0.1274], ["N", 0.8333, 1.0, 0.1274], ["N", 0.6667, 0.1667, 0.1274], ["N", 0.8333, 0.5, 0.1274], ["N", 0.0, 0.8333, 0.1274], ["N", 1.0, 0.3333, 0.1274], ["Ga", 0.1667, 0.6667, 0.1701], ["Ga", 0.3333, 1.0, 0.1701], ["Ga", 0.1667, 0.1667, 0.1701], ["Ga", 0.3333, 0.5, 0.1701], ["Ga", 0.5, 0.8333, 0.1701], ["Ga", 0.5, 0.3333, 0.1701], ["Ga", 0.6667, 0.6667, 0.1701], ["Ga", 0.8333, 1.0, 0.1701], ["Ga", 0.6667, 0.1667, 0.1701], ["Ga", 0.8333, 0.5, 0.1701], ["Ga", 0.0, 0.8333, 0.1701], ["Ga", 1.0, 0.3333, 0.1701], ["N", 0.0, 0.5, 0.1841], ["N", 0.1667, 0.8333, 0.1841], ["N", 0.0, 0.0, 0.1841], ["N", 0.1667, 0.3333, 0.1841], ["N", 0.3333, 0.6667, 0.1841], ["N", 0.3333, 0.1667, 0.1841], ["N", 0.5, 0.5, 0.1841], ["N", 0.6667, 0.8333, 0.1841], ["N", 0.5, 0.0, 0.1841], ["N", 0.6667, 0.3333, 0.1841], ["N", 0.8333, 0.6667, 0.1841], ["N", 0.8333, 0.1667, 0.1841], ["Ga", 0.0, 0.5, 0.2269], ["Ga", 0.1667, 0.8333, 0.2269], ["Ga", 0.0, 0.0, 0.2269], ["Ga", 0.1667, 0.3333, 0.2269], ["Ga", 0.3333, 0.6667, 0.2269], ["Ga", 0.3333, 0.1667, 0.2269], ["Ga", 0.5, 0.5, 0.2269], ["Ga", 0.6667, 0.8333, 0.2269], ["Ga", 0.5, 0.0, 0.2269], ["Ga", 0.6667, 0.3333, 0.2269], ["Ga", 0.8333, 0.6667, 0.2269], ["Ga", 0.8333, 0.1667, 0.2269], ["N", 0.1667, 0.6667, 0.2408], ["N", 0.3333, 1.0, 0.2408], ["N", 0.1667, 0.1667, 0.2408], ["N", 0.3333, 0.5, 0.2408], ["N", 0.5, 0.8333, 0.2408], ["N", 0.5, 0.3333, 0.2408], ["N", 0.6667, 0.6667, 0.2408], ["N", 0.8333, 1.0, 0.2408], ["N", 0.6667, 0.1667, 0.2408], ["N", 0.8333, 0.5, 0.2408], ["N", 0.0, 0.8333, 0.2408], ["N", 1.0, 0.3333, 0.2408], ["H", 0.3333, 1.0, 0.2631], ["H", 0.1667, 0.1667, 0.2631], ["H", 0.3333, 0.5, 0.2631], ["H", 0.5, 0.8333, 0.2631], ["H", 0.6667, 0.6667, 0.2631], ["H", 0.6667, 0.1667, 0.2631], ["H", 0.8333, 0.5, 0.2631], ["H", 0.0, 0.8333, 0.2631], ["H", 1.0, 0.3333, 0.2631], ["O", 0.5016, 0.8477, 0.7], ["Ti", 0.6524, 0.0308, 0.6761], ["O", 0.6471, 0.975, 0.7507], ["O", 0.18, 0.8503, 0.9599], ["O", 0.2566, 0.3392, 0.7468], ["O", 0.2033, 0.8691, 0.8691], ["O", 0.6346, 0.793, 0.8021], ["O", 0.6556, 0.3489, 0.6509], ["O", 0.4616, 0.2587, 0.7965], ["O", 0.8346, 0.6435, 0.6513], ["O", 0.133, 0.8101, 0.6515], ["O", 0.3072, 0.4823, 0.9123], ["O", 0.137, 0.6148, 0.8511], ["Ti", 0.4913, 0.1434, 0.9373], ["O", 0.332, 0.2297, 0.8501], ["Ti", 0.4967, 0.6587, 0.9406], ["O", 0.6161, 0.544, 0.8049], ["O", 0.6214, 0.832, 0.651], ["Ti", 0.9595, 0.132, 0.6819], ["O", 0.6874, 0.5148, 0.7552], ["O", 0.3622, 0.1731, 0.96], ["Ti", 0.3308, 0.8528, 0.7106], ["O", 0.464, 0.7503, 0.9072], ["O", 0.9307, 0.2008, 0.7612], ["Ti", 0.9752, 0.9021, 0.73], ["Ti", 0.7437, 0.1422, 0.7669], ["Ti", 0.4878, 0.1729, 0.6794], ["O", 0.895, 0.0677, 0.9073], ["O", 0.794, 0.8222, 0.7461], ["O", 0.6146, 0.7935, 0.9629], ["O", 0.6881, 0.2811, 0.7597], ["Ti", 0.4958, 0.2774, 0.8698], ["Ti", 0.2943, 0.584, 0.8839], ["O", 0.7949, 0.4608, 0.812], ["Mg", 0.3315, 0.3188, 0.9337], ["O", 0.5154, 0.0342, 0.6523], ["O", 0.3633, 0.0273, 0.7024], ["Ti", 0.6526, 0.8441, 0.7239], ["O", 0.8217, 0.5172, 0.9133], ["Ti", 0.7476, 0.4275, 0.7299], ["O", 0.4882, 0.0012, 0.9596], ["Ti", 0.6446, 0.3944, 0.7883], ["O", 0.0398, 0.0912, 0.7186], ["Ti", 0.8262, 0.6796, 0.9238], ["O", 0.7071, 0.1132, 0.805], ["O", 0.8691, 0.7578, 0.8011], ["Ti", 0.0845, 0.7078, 0.88], ["Ti", 0.161, 0.9699, 0.9315], ["O", 0.1553, 0.315, 0.9575], ["Ti", 0.7506, 0.6072, 0.8382], ["O", 0.4636, 0.6727, 0.857], ["Ti", 0.8149, 0.1713, 0.8964], ["O", 0.6648, 0.3131, 0.9603], ["O", 0.9751, 0.4724, 0.9604], ["Ti", 0.4671, 0.7371, 0.8188], ["O", 0.5199, 0.6561, 0.7533], ["O", 0.1965, 0.5546, 0.7522], ["O", 0.0596, 0.0184, 0.7699], ["O", 0.6278, 0.4496, 0.8588], ["Mg", 0.1412, 0.4799, 0.9381], ["O", 0.1787, 0.3626, 0.6499], ["O", 0.9258, 0.6406, 0.8527], ["O", 0.5322, 0.5355, 0.6529], ["Ti", 0.1059, 0.654, 0.7488], ["Ti", 0.6224, 0.7844, 0.8813], ["O", 0.3071, 0.8299, 0.7473], ["Ti", 0.0036, 0.1316, 0.9404], ["O", 0.6664, 0.6977, 0.9133], ["O", 0.8724, 0.1465, 0.9619], ["O", 0.0116, 0.0564, 0.6538], ["O", 0.2173, 0.4301, 0.8579], ["O", 0.0852, 0.6946, 0.794], ["Ti", 0.3332, 0.5246, 0.7403], ["O", 0.1783, 0.2602, 0.802], ["O", 0.1849, 0.6463, 0.9067], ["Ti", 0.0038, 0.6927, 0.6756], ["O", 0.7307, 0.7381, 0.8573], ["Ti", 0.2891, 0.1844, 0.8126], ["O", 0.0146, 0.9888, 0.9603], ["O", 0.0309, 0.5221, 0.6553], ["O", 0.3351, 0.9977, 0.9174], ["O", 0.459, 0.8917, 0.8265], ["Ti", 0.0841, 0.1867, 0.7555], ["Mg", 0.3282, 0.8206, 0.9366], ["Ti", 0.1553, 0.4712, 0.674], ["O", 0.3245, 0.5469, 0.701], ["O", 0.8201, 0.1413, 0.6542], ["O", 0.6666, 0.9633, 0.8715], ["O", 0.4728, 0.4947, 0.9584], ["Ti", 0.4978, 0.6747, 0.6717], ["O", 0.5737, 0.3546, 0.7021], ["Ti", 0.0481, 0.8527, 0.7897], ["O", 0.3299, 0.6478, 0.6524], ["Ti", 0.1814, 0.417, 0.8199], ["O", 0.3244, 0.6551, 0.9589], ["O", 0.0491, 0.8058, 0.7506], ["O", 0.4737, 0.28, 0.9083], ["Ti", 0.6475, 0.0783, 0.8426], ["O", 0.9773, 0.8228, 0.6971], ["O", 0.0314, 0.3137, 0.6953], ["O", 0.6527, 0.1597, 0.6979], ["Ti", 0.6699, 0.4911, 0.6723], ["O", 0.6196, 0.6907, 0.7007], ["O", 0.01, 0.8052, 0.9111], ["Ti", 0.675, 0.69, 0.7771], ["O", 0.8018, 0.2213, 0.8589], ["O", 0.5151, 0.1293, 0.8536], ["Mg", 0.3346, 0.9578, 0.8388], ["O", 0.8251, 0.6716, 0.9612], ["O", 0.3248, 0.5763, 0.8038], ["Ti", 0.8219, 0.379, 0.9351], ["O", 0.2104, 0.9902, 0.8122], ["O", 0.9482, 0.3371, 0.9129], ["O", 0.1416, 0.6955, 0.7056], ["O", 0.1666, 0.1303, 0.9194], ["O", 0.0192, 0.4118, 0.8115], ["O", 0.6773, 0.1921, 0.9157], ["O", 0.9311, 0.5102, 0.7439], ["Ti", 0.9982, 0.5581, 0.8225], ["O", 0.3722, 0.1815, 0.6535], ["O", 0.7823, 0.9874, 0.6996], ["O", 0.8265, 0.537, 0.6972]]}, "definitions": "The barrier for holes is the channel's valence edge less the insulator's, and that for electrons is the insulator's conduction edge less the channel's. By our own rule, the glass's valence edge passes over one filled level for every 20 anions, which in oxides usually puts it 0.2 to 0.7 eV under the highest, and with nitrogen can put it further. Its conduction edge passes over up to as many empty levels that are spread over fewer than ten atoms.", "run_times": ["r²SCAN and HSE06 on the channel's crystal (4 atoms): 11 s on 16 vCPUs (Intel Xeon).", "melt, quench and vibrations of the glass with PET-MAD, 6 runs (107 atoms): 1,479 to 1,655 s each on 4 vCPUs (Intel Xeon).", "r²SCAN relaxation of the glass in the DFT code, 6 runs (107 atoms): 259 to 1,138 s each on 16 vCPUs (Intel Xeon).", "levels of the glass in the DFT code, once with HSE06 and twice with dielectric-dependent PBE0, 6 runs (107 atoms): 349 to 669 s each on 16 vCPUs (AMD EPYC, Intel Xeon).", "melt and quench of the insulator on the channel with PET-MAD, 10 runs (290 atoms): 891 to 1,621 s each on 16 vCPUs (AMD EPYC, Intel Xeon).", "r²SCAN relaxation of the stack in the DFT code, 10 runs (380 atoms): 381 to 941 s each on 16 vCPUs (AMD EPYC, Intel Xeon)."]}